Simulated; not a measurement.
{"formula": "BaRhPt2In4", "space_group": "R-3m", "property": "plasma frequency and Fermi velocity", "method": {"name": "r²SCAN", "program": "The DFT code and BoltzTraP2 26.3.1", "known_error": "In our tests on 28 metals, its plasma frequencies missed the measured ones by 13% in the median and were mostly too high, most of all in the magnets Fe and FeSn, at 1.7 and 2.6 times the measured."}, "notes": ["BoltzTraP2 interpolated the bands from 144 irreducible k-points. The sums over the Fermi surface are at 300 K, without spin–orbit coupling. The plasma frequency is Drude's, unscreened. All electrons are taken to have one mean free path λ, which isn't calculated. Correlations that make electrons heavier are left out."], "values": {"plasma_frequency_eV": 4.43, "rms_fermi_velocity_1e5_m_per_s": 6.12, "resistivity_times_mean_free_path_1e-16_ohm_m2": 17.0, "lowest_plasma_frequency_eV": 2.22, "highest_plasma_frequency_eV": 5.19, "resistivity_times_mean_free_path_along_best_axis_1e-16_ohm_m2": 12.7, "resistivity_times_mean_free_path_along_worst_axis_1e-16_ohm_m2": 50.6}, "structure": {"cell": {"a": 4.543, "c": 31.036}, "sites": [["Ba", "3a", 0, 0, 0], ["Rh", "3b", 0, 0, 0.5], ["Pt", "6c", 0, 0, 0.226], ["In", "6c", 0, 0, 0.1354], ["In", "6c", 0, 0, 0.4088]], "relaxed_in": "r²SCAN", "starting_structure": "a calculated one from the Alexandria database"}, "ground_state": {"method": "r²SCAN", "program": "dft", "energy_above_hull_meV_per_atom": 91, "magnetic_order": "none"}, "notes_on_the_results": {"notes": ["The plasma frequency is 5.19 eV in the ab plane and 2.22 along c, with a root mean square of 4.43. On their own k-mesh, these sums have 0.46 states per eV and atom at the Fermi level.", "The resistivity times λ is 12.7 × 10⁻¹⁶ Ω m² in the ab plane and 50.6 along c, with a harmonic mean of 17.0."]}, "run_times": {"this_property": ["r²SCAN single point with band energies (8 atoms, 338 k-points, bands at 50 k-points): 14 s on 4 vCPUs (AMD EPYC).", "r²SCAN single point with band energies, 2 runs (8 atoms, 338 k-points): 16 s (bands at 320 k-points) and 22 s (bands at 144 k-points) on 16 vCPUs (Intel Xeon).", "BoltzTraP2, band interpolation and Boltzmann transport, 2 runs (8 atoms, 5 bands): 10 s (144 irreducible k-points) and 12 s (50 irreducible k-points) on 4 vCPUs (Intel Xeon).", "Together these used 13 vCPU-minutes."]}}